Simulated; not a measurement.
{"formula": "HoMoB4", "space_group": "Pbam", "property": "point defect", "of": {"defect": "Ho vacancy"}, "method": {"name": "HSE06 supercell at one k-point, with the atoms held where r²SCAN left them after a search in PBEsol, and corrected for its size, with a higher spin's energy counted from its closed shell's by a second code", "program": "VASP 6.6.1, with our DFT code for the band gap and the permittivities, our DFT code for the step to the valence-band top, our DFT code for the energy of a higher spin against its closed shell, and pydefect 0.10.1 for the correction", "known_error": "This sort of defect wasn't checked systematically, but donors' levels deeper than 0.1 eV were 0.3 eV from measured ones on average, and anion vacancies' 0.5 eV. Any check of this hybrid's levels against measurement, here or in the notes, used r²SCAN's step from the supercell's highest filled level to the valence-band top. None was repeated with the hybrid's own step, which is used here. That step is calculated in our DFT code, and is taken to be the same in VASP. None of those checks against measurement had a state whose energy was counted from its closed shell's by a second code, as one is here."}, "notes": ["Charges from +3 to −3 were calculated, in a supercell of 96 atoms whose images lie 9.4 Å apart. There, at one mean-value k-point, away from Γ, VASP relaxed 13 defect structures with PBEsol, and then, with r²SCAN, the best at each charge that the defect held. A relaxation stops, often at its first step in the second functional, once it is predicted to gain under 4 meV more in the first or 8 meV in the second, and that gain is counted. One that runs out of steps may have up to 50 meV left. The size correction (after Kumagai and Oba) uses a static permittivity of 29 to 35 by axis, from our DFT code's perturbation theory with r²SCAN. That functional gives this crystal a direct gap of only 0.46 eV, so the permittivity is a rough one, from a coarse k-mesh that avoids the points of high symmetry.", "The remaining notes are on the crystal's structure and ground state.", "Ho is calculated as trivalent, with its 4f electrons held in the core, so their moment and levels are left out. Its PAW file is pslibrary's, regenerated with an added f projector that was set by agreement with VASP.", "In an intermetallic compound, boride, carbide or silicide of a transition metal, the gap in r²SCAN can be too wide as well as too narrow."], "caution": "Some of these results are doubtful; see the notes after them.", "structure": {"cell": {"a": 6.003, "b": 11.597, "c": 3.609}, "sites": [["Ho", "4g", 0.1274, 0.1494, 0], ["Mo", "4g", 0.129, 0.4168, 0], ["B", "4h", 0.0238, 0.6937, 0.5], ["B", "4h", 0.1142, 0.5476, 0.5], ["B", "4h", 0.1333, 0.9682, 0.5], ["B", "4h", 0.2132, 0.8139, 0.5]], "relaxed_in": "r²SCAN", "starting_structure": "a calculated one from the Materials Project"}, "values": {"host_band_gap_eV": 0.51, "stable_charges": null, "transition_levels": [{"charges": "0/-1", "above_valence_band_eV": null, "below_conduction_band_eV": null}, {"charges": "-1/-2", "above_valence_band_eV": null, "below_conduction_band_eV": null}, {"charges": "-2/-3", "above_valence_band_eV": 0.38, "below_conduction_band_eV": 0.13}]}, "ground_state": {"method": "r²SCAN", "program": "our DFT code", "energy_above_hull_meV_per_atom": 0, "magnetic_order_without_4f_moments": "none"}, "notes_on_the_results": {"notes": ["VASP then ran HSE06 on three of the defect's structures and on the perfect cell, with the atoms held. Those are the states that were stable in r²SCAN or might become so, and the hybrid hasn't tested any other charge. The valence-band top is the perfect cell's highest level, moved by HSE06's own step from its k-point to the true top, and the gap of 0.5 eV is HSE06's by our DFT code. The 4f electrons of Ho are held in the core, so any band edge, level or trapping that they would bring is left out. The step from the perfect cell's highest filled level to the valence-band top is 0.55 eV, by two HSE06 runs in our DFT code on r²SCAN's structures: the perfect supercell at its one k-point, and the crystal's own cell on a k-mesh. Having only one k-point shifts that level, usually downwards through the exact exchange, and counting the step from it cancels that error.", "As the Fermi level rises through the gap, the defect's charge seems to go from 0 to −1, then −2, then −3. (0/−1) isn't settled: at a charge of 0, a further hole may well be held like the one before it, but this method can't show by how much. (−1/−2) isn't settled: at a charge of −1, a further hole may well be held like the one before it, but this method can't show by how much. (−2/−3) lies 0.38 eV above the valence-band top and 0.13 eV below the conduction-band bottom. It isn't known whether the defect can turn positive.", "Counting from the valence-band top, the study from r²SCAN's energies, in the same gap, has (0/−1) not settled; (−1/−2) not settled; (−2/−3) at 0.48 eV. Not all of that study's levels are settled.", "At a charge of −2, with one unpaired electron and 65% of the atoms' spin on two Mo, its 14 nearest B (at first 2.66 to 2.81 Å away) move by under 0.05 Å on average, and its 4 nearest Mo (at first 3.07 to 3.11 Å away) move about 0.05 Å inwards. At a charge of −3, its 14 nearest B (at first 2.66 to 2.81 Å away) move by under 0.05 Å on average, and its 4 nearest Mo (at first 3.07 to 3.11 Å away) move by under 0.05 Å on average.", "Where a closed shell's last filled and first empty orbitals lay close in energy and were at least partly localised, our DFT code relaxed it in r²SCAN both without spin and as a triplet. For the charge of −1, where they lay 0.22 eV apart, the triplet was then relaxed in VASP too, and there it puts a hole into the valence band, and so isn't counted as a state of the defect; its total energy is 0.02 eV higher than the closed shell's. With the true, wider gap the defect might hold such a triplet, so the spin at −1 is unsure in r²SCAN. Our DFT code then ran HSE06 on both spins, each held at its own structure in r²SCAN. The higher spin's energy is VASP's for the closed shell plus our DFT code's difference, and its atoms' spins are our DFT code's, by Hirshfeld's partition. In HSE06 the triplet at −1 is 0.03 eV lower than the closed shell, and takes its place. That is too near for HSE06 to settle the spin. At the closed shell's structure instead, the triplet lies 0.04 eV higher than the closed shell. No state with opposed spins and no net moment was sought.", "That near the conduction-band bottom, and at so high a charge, (−2/−3) may not lie in the gap at all, given the error of the correction for the cell's size.", "These further numbers aren't settled. By HSE06's own states, at −1, −2 and −3, (−1/−2) lies 0.00 eV inside the valence band."]}, "run_times": {"this_property": ["Our DFT code, r²SCAN single point (24 atoms, 32 k-points): 18 s on 4 vCPUs (Intel Xeon).", "Our DFT code, HSE06 single point with band energies (24 atoms, 64 k-points, bands at 6 k-points): 5.6 min on 16 vCPUs (Intel Xeon).", "Our DFT code, r²SCAN single point with band energies (24 atoms, 72 k-points, bands at 4 k-points): 20 s on 4 vCPUs (Intel Xeon).", "Our DFT code, r²SCAN DFPT permittivity and Born charges with their ground state (24 atoms, 30 k-points): 70 s on 16 vCPUs (AMD EPYC).", "Our DFT code, r²SCAN DFPT Γ-point phonons with their ground state (24 atoms, 30 k-points): 23 min on 16 vCPUs (Intel Xeon).", "pydefect, finite-size charge corrections, 22 runs: 2 to 4 s each on 4 vCPUs, summing to 69 s.", "Our DFT code, r²SCAN relaxation of a supercell's atoms, to compare its spins, 2 runs (95 atoms, 1 k-point): 2.2 min (2 steps) and 8.7 min (spin-polarised, 3 steps) on 4 vCPUs (Intel Xeon).", "Our DFT code, HSE06 single point of a supercell, to compare its spins, 3 runs (95 atoms, 1 k-point): from 2.3 min to 18 min (spin-polarised) on 4 vCPUs (Intel Xeon), summing to 29 min.", "Our DFT code, HSE06 single point of the perfect supercell for the step to the valence-band top (96 atoms, 1 k-point): 57 s on 16 vCPUs (Intel Xeon).", "Our DFT code, HSE06 single point with band edges for the step to the valence-band top (24 atoms, 84 k-points): 63 s on 16 vCPUs (Intel Xeon).", "Its runs, timed or not, include those on the perfect crystal, and the semilocal search for the defect's structures."]}}